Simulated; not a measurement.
{"formula": "MnTaVO6", "space_group": "P-31c", "property": "magnetocrystalline anisotropy and orbital moments", "method": {"name": "r²SCAN with spin–orbit coupling, in the projected form, by second variation, without the spins' canting", "program": "dft", "known_error": "On insulators with first-row d³ or high-spin d⁵ ions in our tests, it missed the measured anisotropy by up to 0.35 meV per magnetic atom. On eight of those in the DFT code, second variation missed by up to 0.13 meV, which was half of that crystal's measured value, and gave the wrong sign for one with a tiny anisotropy. r²SCAN has no unique form for spins that can tilt. On 60 random magnets with small cells, in the DFT code but with older PAW data and coarser k-meshes, the spin–orbit part in its multicollinear form, which we trust less, differed from the projected form's by a median of 21%, and had the other sign for 6."}, "notes": ["In the calculated order, spins are opposed in all of the Mn–Mn pairs at 4.56 Å and in none at 5.04 Å. The real crystal's pattern can be another.", "Spin–orbit coupling is added to the collinear state by second variation. In r²SCAN the spin moments within atomic spheres are Mn ±4.12 μB. This calculation leaves out the U, so its moments and gap differ from the ground state's. Without spin–orbit coupling, and on a rough k-mesh, the gap is about 1.0 eV.", "The anisotropy is for 0 K, and includes the dipolar energy. We haven't tested the orbital moments against measurements.", "The remaining notes are on the crystal's structure and ground state.", "In our tests on oxides of divalent Mn or Ni, the gap in r²SCAN with a U was mostly too narrow, by up to 1.8 eV.", "r²SCAN+U can choose the wrong magnetic order, or give one to a crystal that really has none."], "caution": "Some of these results are doubtful; see the notes after them.", "values": {"anisotropy_constant_MJ_per_m3": -0.19, "anisotropy_energy_meV_per_magnetic_atom": -0.12, "easy_plane_at_right_angles_to": "c", "direction_is_clear_of_the_known_error": false, "orbital_moments_μB": {"spins along c": {"Mn": -0.003}, "spins along [1 −1 0]": {"Mn": -0.003}}}, "structure": {"cell": {"a": 5.039, "c": 9.114}, "sites": [["Mn", "2b", 0, 0, 0], ["Ta", "2c", "1/3", "2/3", 0.25], ["V", "2d", "2/3", "1/3", 0.25], ["O", "12i", 0.0147, 0.3644, 0.6356]], "relaxed_in": "r²SCAN+U (U = 1.7 eV on Mn and 1 eV on V)", "starting_structure": "a calculated one from the Alexandria database"}, "ground_state": {"method": "r²SCAN+U", "program": "dft", "energy_above_hull_meV_per_atom": 89, "magnetic_order": "antiferromagnetic"}, "notes_on_the_results": {"notes": ["The spins come out lying in the plane at right angles to c. Along c they cost 0.116 meV per magnetic atom more, so K = −0.185 MJ/m³. In our tests on insulators semilocal functionals have missed by as much as this K, so which direction is easiest is in some doubt.", "In meV per magnetic atom, the energy along [1 −1 0] less that along c is made of −0.038 from spin–orbit coupling in second variation and −0.078 from the dipolar fields between the atoms (without a sample's shape). Half the change in each element's spin–orbit energy is Mn −0.027, Ta −0.013, V −0.005, O +0.006. That splits what two elements cause together equally between them, and would add up to the first part if second order were exact.", "Orbital moments are means over a site's atoms, projected on orthogonalised (Löwdin) atomic orbitals, in second variation, and positive where parallel to the atom's spin.", "The dipolar part is summed over the spin density of the run without spin–orbit coupling. It leaves out each atom's field on itself, taking an atom to be all the points that lie nearest to it. With touching spheres as the atoms, it would be −0.077 meV per magnetic atom, in place of −0.078.", "In its projected form, r²SCAN sees the spin density only along the direction that is being tested, so a tilt of the spins away from that direction has no exchange field. Symmetry lets the spins cant when they lie along some of these directions. The projected form leaves out the energy of that canting, which can exceed the whole anisotropy, and reverse its sign. Second variation in the multicollinear form, which includes canting but can also give an ion a false anisotropy, above all one of spin ½, would make the whole energy along [1 −1 0] less that along c −0.119 meV per magnetic atom, in place of −0.116.", "The finest k-mesh has 384 points, with a smearing of 0.05 eV. The directions are compared by their free energies at that smearing. The PAW data and the cutoff, of 594 eV, are the defaults of the DFT code.", "The remaining notes are on the crystal's structure and ground state.", "In rougher runs, whose k-points may differ, another magnetic order lies only 1.7 meV per Mn above the one that is given, and has a gap in r²SCAN+U that is about 0.3 eV narrower."]}, "run_times": {"this_property": ["r²SCAN single point (18 atoms, 48 k-points, spin-polarised): 17 s on 4 vCPUs (Intel Xeon).", "NumPy and SciPy, dipolar sum over the spin density: 16 s on 4 vCPUs (Intel Xeon).", "r²SCAN single point with force-theorem magnetic anisotropy, continued from the converged state, 2 runs (18 atoms, 48 k-points, 384-point k-mesh for the non-self-consistent bands, spin-polarised): 2.3 to 2.9 min each on 4 vCPUs (Intel Xeon).", "Together these used 23 vCPU-minutes."]}}